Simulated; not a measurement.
{"formula": "Pb2HgNpO8", "space_group": "Cmmm", "property": "altermagnetism and spin splitting", "method": {"name": "r²SCAN", "program": "dft", "known_error": "Its classing of a given order agreed with a second analysis for all 137 antiferromagnets in our tests, so it is as sure as the calculated order and structure."}, "notes": ["These values belong to the calculated collinear order, which may well not be the real one, and another order would have others.", "The values leave out spin–orbit coupling.", "The remaining notes are on the crystal's structure and ground state.", "A partly filled 5f shell has several states in r²SCAN, and a calculation can end in one that is up to 0.1 eV per atom above the lowest, with another gap and another ranking of the magnetic orders.", "The moments on neptunium are the spins alone, without the orbital moment, which opposes the spin and is usually as large or larger. The real moments on neptunium, and their order, may be quite different, or they may vanish.", "r²SCAN puts the filled 5f levels of neptunium too high and the empty ones too low, so the real gap may be much wider than r²SCAN's, as it was by 1.5 to 2 eV in our tests of three dioxides.", "With spin–orbit coupling a gap in r²SCAN is usually too narrow, so it needn't be nearer the real one than the gap without.", "r²SCAN can choose the wrong magnetic order, or give one to a crystal that really has none."], "caution": "The crystal's structure or ground state is in some doubt; see the notes after the results.", "values": {"is_altermagnet": false, "largest_spin_moment_within_a_sphere_μB": 1.0}, "structure": {"cell": {"a": 7.173, "b": 7.235, "c": 6.738}, "sites": [["Pb", "4k", 0, 0, 0.2489], ["Hg", "2b", 0.5, 0, 0], ["Np", "2c", 0.5, 0, 0.5], ["O", "4g", 0.1901, 0, 0], ["O", "4h", 0.1944, 0, 0.5], ["O", "8n", 0, 0.3043, 0.2882]], "relaxed_in": "r²SCAN", "starting_structure": "a calculated one from the Alexandria database"}, "ground_state": {"method": "r²SCAN", "program": "dft", "energy_above_hull_meV_per_atom": 73, "magnetic_order": "antiferromagnetic", "kind_of_order_is_decided_in_this_method": false}, "notes_on_the_results": {"notes": ["In the calculated order, spins are opposed in half of the Np–Np pairs at 5.09 Å and in none at 6.74 Å. The real crystal's pattern can be another.", "It isn't an altermagnet, since a translation takes one spin's atoms to the other's, which makes the two spins' bands the same at every k-point. None of the orders that were searched is one.", "The remaining notes are on the crystal's structure and ground state.", "The magnetic order is undecided, since the lowest states are too close to rank with confidence.", "The gap depends on the order: in r²SCAN and on the same k-points, another state, with a net moment of 1.0 μB per formula unit, has a gap that is 0.06 eV narrower."]}}